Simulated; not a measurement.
{"formula": "Sr2NiZn2As3", "space_group": "P6_3/mmc", "property": "plasma frequency and Fermi velocity", "method": {"name": "r²SCAN", "program": "The DFT code and BoltzTraP2 26.3.1", "known_error": "In our tests on 28 metals, its plasma frequencies missed the measured ones by 13% in the median and were mostly too high, most of all in the magnets Fe and FeSn, at 1.7 and 2.6 times the measured."}, "notes": ["BoltzTraP2 interpolated the bands from 384 irreducible k-points. The sums over the Fermi surface are at 300 K, without spin–orbit coupling. The plasma frequency is Drude's, unscreened. All electrons are taken to have one mean free path λ, which isn't calculated. Correlations that make electrons heavier are left out.", "These are the figures of the magnetic order that is given, and can change much with that order."], "caution": "Some of these results are doubtful; see the notes after them.", "structure": {"cell": {"a": 4.156, "c": 23.515}, "sites": [["Sr", "4e", 0, 0, 0.1562], ["Ni", "2c", "1/3", "2/3", 0.25], ["Zn", "4f", "1/3", "2/3", 0.5396], ["As", "2d", "1/3", "2/3", 0.75], ["As", "4f", "1/3", "2/3", 0.0709]], "relaxed_in": "r²SCAN", "starting_structure": "a calculated one, made by putting other elements into a structure from the Materials Project or the Crystallography Open Database and relaxing it with the learned potential PET-OMat"}, "values": {"plasma_frequency_eV": 2.4, "rms_fermi_velocity_1e5_m_per_s": 3.83, "resistivity_times_mean_free_path_1e-16_ohm_m2": 39.8, "lowest_plasma_frequency_eV": 0.17, "highest_plasma_frequency_eV": 2.94, "resistivity_times_mean_free_path_along_best_axis_1e-16_ohm_m2": 26.6, "resistivity_times_mean_free_path_along_worst_axis_1e-16_ohm_m2": null, "spin_polarisation_of_current_percent": -11}, "ground_state": {"method": "r²SCAN", "program": "dft", "energy_above_hull_meV_per_atom": 42, "magnetic_order": "ferromagnetic", "kind_of_order_is_decided_in_this_method": false}, "notes_on_the_results": {"notes": ["The plasma frequency is 2.94 eV in the ab plane and 0.17 along c, with a root mean square of 2.40.", "The resistivity times λ is 26.6 × 10⁻¹⁶ Ω m² in the ab plane and 5400 along c, with a harmonic mean of 39.8. A product of over 999 isn't given as a value, since it is only rough, and the k-mesh's noise can make it far too low.", "The mean plasma frequency is 1.60 eV for the majority spin and 1.79 eV for the minority spin, which add in squares. In these sums the two spins have 0.06 and 0.27 states per eV and atom, with root-mean-square velocities of 6.02 and 3.15 × 10⁵ m/s. With one relaxation time, the current's spin polarisation is 11%, in favour of the minority spin.", "A plasma frequency under 0.2 eV may be mostly the k-mesh's noise.", "The remaining notes are on the crystal's structure and ground state.", "The magnetic order is undecided, since the lowest states are too close to rank with confidence. DFT often gives a metal weak moments that the real one lacks, so this one's may not be real."]}, "run_times": {"this_property": ["r²SCAN single point with band energies, 7 runs (16 atoms, 432 k-points, spin-polarised): from 37 s (bands at 60 k-points) to 3.1 min (bands at 320 k-points) on 16 vCPUs (Intel Xeon), summing to 12 min.", "BoltzTraP2, band interpolation and Boltzmann transport, 4 runs (16 atoms, 19 bands): from 5 s (60 irreducible k-points) to 10 s (384 irreducible k-points) on 4 vCPUs (Intel Xeon), summing to 29 s.", "Together these used 3.2 vCPU-hours."]}}